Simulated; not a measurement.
{"molecule": "S2F10", "what": "The cross section and rate for the ionisation of disulfur decafluoride by electrons, with its polarisability, in the gas", "formula": "F10S2", "smiles": "FS(F)(F)(F)(F)S(F)(F)(F)(F)F", "about": "Each species is calculated as one molecule in vacuum, in its lowest form found. Molecules are chosen to fill series, and some have never been made.", "method": {"structure": "The lowest form found of the neutral, a singlet, from starts that the learned potential OrbMol-v2 proposed. It was relaxed in ωB97X-D3(BJ), in PySCF.", "cross_section": "The binary-encounter-Bethe (BEB) model of Kim and Rudd (Phys. Rev. A 50, 3954), a formula with no fitted constant, on the binding and kinetic energies of Hartree–Fock orbitals from PySCF 2.15.1. Those are in def2-TZVP. The level with the largest share (96%) of the orbital that ωB97X-D3(BJ)'s ion lacks is moved to ωB97M-V's vertical ionisation energy, as is any that lies above that, and the others keep Hartree–Fock's energies, which are often too deep. The rates depend strongly on those levels, so they're rougher than the peak. It's the total over all the ions that a collision gives, but leaves out excitation followed by autoionisation. Orbitals of like energies are listed together. Atoms beyond Ne have that basis uncontracted, and SBKJC core potentials, after Huo and Kim (Chem. Phys. Lett. 319, 576). Ionisation from those cores is left out.", "on_G₀W₀'s_levels": "The same sum, on ωB97X-D3(BJ)'s orbitals in that basis, with their binding energies from PySCF's G₀W₀ (density-fitted, by analytic continuation), and with no level moved. Each estimates a band of the photoelectron spectrum, without spin–orbit coupling, though beyond about 20 eV a real band often breaks up into satellites. Levels that DFT puts deeper than 40 eV only keep DFT's energies, and are marked so. A level's make-up is Löwdin's, in the free atoms' orbitals.", "dipole_and_polarisability": "ωB97M-V without its VV10 term, in PySCF, with all electrons in x2c-TZVPPall and diffuse functions. The polarisability is the electronic part alone, from the dipole in small static fields."}, "checks_against_measurements": ["On 13 measured peak cross sections of main-group molecules (etchants, CO2 and halides of Si, Ga, Ge and Sn), BEB on Hartree–Fock's levels is off by a mean of 1.54 Å² (20.6%), and it misses the limits that were set beforehand (20% in values, 50% in their differences, and 85% of those with the right sign). Its mean signed error is -9.8%, and its largest is 3.71 Å². Its differences between related molecules are 38% off, and 10 of the 11 that are clearly not zero have the right sign. On those 13, BEB on G₀W₀'s levels is off by 22.7%, and misses the limits too. On 7 more (alcohols, oxides of nitrogen and C2H2), which are too few to judge, the two are off by 12.5% and 20.6%, or 16.1% and 19.5% with a rough value for SiMe4.", "The rates, and the cross sections away from the peak, aren't checked.", "On 240 measured photoelectron bands up to 20 eV, of 50 small closed-shell molecules with no metal (matched in order), G₀W₀ is off by a mean of 0.24 eV (1.6%) and at most 1.0 eV, which passes the limit of 3% that was set beforehand. On 58 measured first bands of closed shells, many with heavy atoms, G₀W₀ is off by a mean of 0.15 eV (1.3%) and at most 0.5 eV, which passes the limit of 3% that was set beforehand. Radicals' aren't checked.", "On 16 measured polarisabilities (of hydrides, halides, three metallocenes and OsO4), ωB97M-V is off by a mean of 0.31 Å³ (3.6%), which passes the limit of 6% that was set beforehand, as do its trends. It had no case like this one, so this counts as unchecked."], "doubts": ["Some of these results are doubtful; see the notes after them."], "vertical_ionisation_energy_eV": {"ωB97M-V": 13.17, "PBE0-D3(BJ)": 13.03, "r²SCAN-D4": 12.71, "B2GP-PLYP-D3(BJ)": 13.32}, "Hartree–Fock_orbitals_[binding_eV,kinetic_eV,electrons]": [[15.0, 69.0, 2, "moved to the ionisation energy"], [18.5, 97.3, 8], [19.1, 93.3, 6], [19.6, 89.7, 12], [20.0, 86.1, 6], [21.2, 81.9, 4], [22.5, 75.1, 10], [24.6, 71.0, 8], [25.7, 59.4, 2], [29.1, 68.3, 2], [30.8, 58.9, 2], [45.2, 107.5, 8], [46.3, 99.4, 8], [49.1, 78.2, 4], [717.9, 1013.4, 20]], "BEB_cross_section_Å²": {"15 eV": 0.0775, "20 eV": 0.443, "30 eV": 3.87, "50 eV": 8.89, "70 eV": 11.4, "100 eV": 12.9, "200 eV": 12.5, "500 eV": 8.62, "1000 eV": 5.58}, "its_peak": {"eV": 130, "Å²": 13.2}, "BEB_rate_coefficient_for_Maxwellian_electrons_m³_per_s": {"kT = 2 eV": {"value": 1.3e-17, "with_the_methods'_highest_and_lowest_ionisation_energies": [1.2e-17, 1.6e-17]}, "kT = 3 eV": {"value": 2.4e-16, "with_the_methods'_highest_and_lowest_ionisation_energies": [2.4e-16, 2.7e-16]}, "kT = 5 eV": {"value": 3.6e-15, "with_the_methods'_highest_and_lowest_ionisation_energies": [3.5e-15, 3.7e-15]}, "kT = 10 eV": {"value": 3.8e-14, "with_the_methods'_highest_and_lowest_ionisation_energies": [3.8e-14, 3.9e-14]}}, "on_G₀W₀'s_levels": {"G₀W₀_levels_[binding_eV,kinetic_eV,electrons,make-up]": [[13.5, 75.8, 2, "64% F 2p, 20% S 3p"], [15.7, 99.5, 8, "100% F 2p"], [16.4, 95.0, 6, "99% F 2p"], [16.9, 90.8, 12, "100% F 2p"], [18.0, 88.7, 6, "96% F 2p"], [18.4, 81.5, 4, "98% F 2p"], [19.4, 73.3, 8, "97% F 2p"], [20.4, 76.5, 2, "78% F 2p"], [22.0, 72.9, 8, "70% F 2p"], [22.9, 59.1, 2, "55% F 2p, 32% S 3p"], [25.9, 72.8, 2, "47% F 2p, 29% F 2s"], [27.1, 63.4, 2, "32% F 2s, 31% F 2p"], [38.3, 111.3, 4, "98% F 2s"], [39.5, 100.7, 12, "82% F 2s"], [41.5, 72.6, 4, "63% F 2s, 26% S 3s", "DFT's"], [675.7, 1012.8, 20, "100% F 1s", "DFT's"]], "BEB_cross_section_Å²": {"15 eV": 0.0541, "20 eV": 1.41, "30 eV": 6.13, "50 eV": 12.0, "70 eV": 14.7, "100 eV": 16.1, "200 eV": 15.2, "500 eV": 10.2, "1000 eV": 6.56}, "its_peak": {"eV": 120, "Å²": 16.3}, "BEB_rate_coefficient_for_Maxwellian_electrons_m³_per_s": {"kT = 2 eV": 2.5e-17, "kT = 3 eV": 4.8e-16, "kT = 5 eV": 6.4e-15, "kT = 10 eV": 5.8e-14}, "agreement": "Its first level, at 13.53 eV, is 3% above ωB97M-V's vertical ionisation energy. Its peak is 23% above that on Hartree–Fock's levels, and its rate at kT = 3 eV is 99% above theirs."}, "in_ωB97M-V": {"dipole_moment_D": 0.0, "mean_polarisability_Å³": 8.9}, "atoms_in_ωB97X-D3(BJ)_Å": "F 0.000 0.000 0.000; S -1.568 0.056 -0.041; F -1.585 -1.254 -0.927; F -1.495 0.941 -1.351; F -1.537 1.367 0.844; F -1.627 -0.828 1.269; S -3.838 0.137 -0.099; F -3.907 -1.416 0.199; F -3.874 0.435 1.454; F -3.784 1.689 -0.396; F -3.816 -0.163 -1.652; F -5.406 0.191 -0.139", "notes_on_the_results": {"doubts": ["ωB97M-V probably spreads the hole over the fluorines too widely. For 112 smaller fluorides where r²SCAN is similarly low, its vertical ionisation energy was a median 0.31 eV (2%) below CCSD(T)'s, and mostly 0.1 to 0.5 eV."]}, "run_times": ["ωB97X-D3(BJ) relaxations of a neutral species, with its vibrations, and its single points in four functionals and with spin–orbit coupling, and its ions at that structure, its Hartree–Fock orbitals and its dipole in small fields, in PySCF (12 atoms): 1,855 s on 8 vCPUs (AMD EPYC).", "ωB97X-D3(BJ) single points of a neutral and its cation, with the neutral's Hartree–Fock orbitals and G0W0 levels, in PySCF (12 atoms): 251 s on 8 vCPUs (Intel Xeon)."]}